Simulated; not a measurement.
{"formula": "AgAsS2", "space_group": "R-3", "property": "Seebeck coefficient against doping and temperature", "of": {"carriers": "holes"}, "method": {"name": "Boltzmann equation at a constant relaxation time, on r²SCAN's bands with spin–orbit coupling", "program": "The DFT code and BoltzTraP2 26.3.1", "known_error": "In our only tests with gaps over 1 eV in r²SCAN, on three oxides and TiCoSb, whose gaps reach 2.2 eV, it fell short of all 14 measured coefficients, typically by a third."}, "notes": ["BoltzTraP2 interpolated the bands from 292 k-points that symmetry leaves distinct, and misses further points near the edges by about 1 meV.", "Each mass is that of one parabolic band with as many holes and the same conductivity or Seebeck coefficient.", "The values without an axis are for grains of all orientations side by side.", "While one sign of carrier conducts, the coefficient depends on how the relaxation time changes with energy, and not on its length. The second set of values has scattering in proportion to the density of states, which in doped crystals missed measurements by more, nearly always falling short, and sometimes had the wrong sign.", "Doping only moves the Fermi level in the static crystal's bands, which is crude at 10²¹ per cm³. Phonon drag and polarons are left out, and whether the crystal can be so doped or so heated isn't calculated.", "The remaining notes are on the crystal's structure and ground state.", "r²SCAN puts Cu's and Ag's filled d levels too high, so such a compound's gap is typically 0.6 to 1.1 eV too narrow, and can close."], "caution": "Some of these results are doubtful; see the notes after them.", "values": {"net_doping_per_cm3": [1e+18, 1e+19, 1e+20, 1e+21], "seebeck_coefficient_microvolt_per_K": {"300 K": [725, 527, 329, 130], "600 K": [769, 570, 372, 169], "900 K": [789, 592, 394, 192]}, "seebeck_coefficient_with_scattering_by_density_of_states_microvolt_per_K": {"300 K": [721, 523, 326, 134], "600 K": [769, 571, 372, 170], "900 K": [788, 592, 393, 190]}, "seebeck_coefficient_by_axis_microvolt_per_K": {"a": {"300 K": [727, 529, 330, 130], "600 K": [769, 570, 371, 168], "900 K": [789, 592, 393, 191]}, "c": {"300 K": [718, 520, 322, 128], "600 K": [769, 571, 372, 172], "900 K": [789, 595, 396, 195]}}, "conductivity_over_relaxation_time_1e18_per_ohm_m_s": {"300 K": [0.014, 0.14, 1.4, 14], "600 K": [0.013, 0.13, 1.3, 12], "900 K": [0.011, 0.11, 1.1, 11]}, "conductivity_over_relaxation_time_by_axis_1e18_per_ohm_m_s": {"a": {"300 K": [0.017, 0.17, 1.7, 17], "600 K": [0.015, 0.15, 1.5, 15], "900 K": [0.014, 0.14, 1.3, 13]}, "c": {"300 K": [0.0084, 0.084, 0.83, 7.8], "600 K": [0.0074, 0.074, 0.74, 7.0], "900 K": [0.0066, 0.066, 0.66, 6.3]}}, "undoped_seebeck_coefficient_microvolt_per_K": {"900 K": -30}, "undoped_seebeck_coefficient_with_scattering_by_density_of_states_microvolt_per_K": {"900 K": -326}, "undoped_seebeck_coefficient_by_axis_microvolt_per_K": {"a": {"900 K": 291}, "c": {"900 K": -531}}, "undoped_conductivity_over_relaxation_time_1e18_per_ohm_m_s": {"900 K": 0.00058}, "undoped_conductivity_over_relaxation_time_by_axis_1e18_per_ohm_m_s": {"a": {"900 K": 0.00053}, "c": {"900 K": 0.00068}}, "undoped_carriers_of_each_sign_per_cm3": {"900 K": 2.4e+16}, "fermi_level_below_the_valence_band_top_eV": {"300 K": [-0.16, -0.1, -0.04, 0.04], "600 K": [-0.37, -0.25, -0.13, 0.01], "900 K": [-0.58, -0.4, -0.22, -0.03]}, "conductivity_mass_in_electron_masses": {"300 K": [2.0, 2.0, 2.0, 2.1], "600 K": [2.2, 2.2, 2.2, 2.3], "900 K": [2.5, 2.5, 2.5, 2.7]}, "seebeck_mass_in_electron_masses": {"300 K": [6.0, 6.0, 5.9, 5.0], "600 K": [4.2, 4.2, 4.2, 3.6], "900 K": [3.3, 3.3, 3.3, 3.0]}, "highest_power_factor_over_relaxation_time_1e10_W_per_m_K2_s": {"300 K": 25, "600 K": 35, "900 K": 39}, "doping_at_that_power_factor_per_cm3": {"300 K": 6e+20, "600 K": 8e+20, "900 K": 1e+21}, "seebeck_coefficient_at_that_power_factor_microvolt_per_K": {"300 K": 177, "600 K": 186, "900 K": 192}, "gap_of_these_bands_eV": 1.7}, "structure": {"cell": {"a": 13.924, "c": 9.473}, "sites": [["Ag", "18f", -0.0013, 0.4144, 0.1805], ["As", "18f", 0.0443, 0.8801, 0.7995], ["S", "18f", 0.0244, 0.5839, 0.329], ["S", "18f", 0.0424, 0.8811, 0.3161]], "relaxed_in": "r²SCAN", "starting_structure": "a measured one from the Crystallography Open Database"}, "ground_state": {"method": "r²SCAN", "program": "dft", "energy_above_hull_meV_per_atom": 0, "magnetic_order": "none"}, "notes_on_the_results": {"notes": ["The bands have a gap of 1.70 eV, against a gap of 1.71 eV without spin–orbit coupling.", "Within 0.3 eV of their top, the valence bands have maxima at the zone-boundary point k = (0.5, 0.5, 0) (one valley), at the zone-boundary point k = (0.5, 0.5, 0) (3 valleys, 0.03 eV lower) and at a point near k = (0, 1, 0.19) (2 valleys, 0.06 eV lower). Here k is in the reciprocal axes of the conventional cell. Valleys with a barrier of under 15 meV between them count as one.", "The undoped values hang on the gap, and the coefficient above all on the assumption that electrons and holes have the same relaxation time. At 900 K they hold only for a perfect crystal, since a real one's defects can outnumber so few carriers. At 900 K the coefficient can be tens of μV/K off, since the sums count no state over 18 kT from the Fermi level. At 300 and 600 K the gap is too wide for the sums to give them.", "The highest power factor is sought among the dopings of 10¹⁷ to 10²¹ per cm³ that give the coefficient the carriers' own sign, and leave the Fermi level within 0.5 eV of the gap. At 900 K it is still rising at one of those limits."]}, "run_times": {"this_property": ["r²SCAN+SOC single point with band energies, 5 runs (24 atoms, 3×3×3 k-mesh): from 34 s (bands at 19 k-points) to 89 s (bands at 78 k-points) on 16 vCPUs (AMD EPYC), summing to 6.2 min.", "BoltzTraP2, band interpolation and Boltzmann transport (24 atoms, 20 bands, 292 irreducible k-points): 6 s on 4 vCPUs (AMD EPYC).", "BoltzTraP2, band interpolation and search for valleys (24 atoms, 20 bands, 292 irreducible k-points): 3 s on 4 vCPUs (AMD EPYC).", "Together these used 99 vCPU-minutes."]}}